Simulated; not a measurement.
{"formula": "UO3", "space_group": "Pm-3m", "property": "Seebeck coefficient against doping and temperature", "of": {"carriers": "electrons"}, "method": {"name": "Boltzmann equation at a constant relaxation time, on r²SCAN's bands with spin–orbit coupling", "program": "The DFT code and BoltzTraP2 26.3.1", "known_error": "In our tests on 18 doped crystals with gaps under 1 eV in r²SCAN, it missed 76 measured coefficients by 24 μV/K in the median, and nine in ten by under 100."}, "notes": ["BoltzTraP2 interpolated the bands from 48 k-points that symmetry leaves distinct, and misses further points near the edges by about 1 meV.", "Each mass is that of one parabolic band with as many electrons and the same conductivity or Seebeck coefficient. Those are of the electrons alone, and count the undoped crystal's own among them.", "While one sign of carrier conducts, the coefficient depends on how the relaxation time changes with energy, and not on its length. The second set of values has scattering in proportion to the density of states, which in doped crystals missed measurements by more, nearly always falling short, and sometimes had the wrong sign.", "Doping only moves the Fermi level in the static crystal's bands, which is crude at 10²¹ per cm³. Phonon drag and polarons are left out, and whether the crystal can be so doped or so heated isn't calculated.", "The remaining notes are on the crystal's structure and ground state.", "A real form can lie above another if it is made at high pressure or temperature. DFT can also misrank two forms, as r²SCAN puts rutile above anatase, and hcp Co above bcc.", "Where empty 5f levels set the gap, that in r²SCAN can be far narrower than a hybrid functional's, and we haven't tested it against measurement.", "With spin–orbit coupling a gap in r²SCAN is usually too narrow, so it needn't be nearer the real one than the gap without."], "caution": "Some of these results are doubtful; see the notes after them.", "values": {"net_doping_per_cm3": [1e+18, 1e+19, 1e+20, 1e+21], "seebeck_coefficient_microvolt_per_K": {"300 K": [-645, -447, -255, -107], "600 K": [-764, -569, -374, -196], "900 K": [346, -551, -449, -262]}, "seebeck_coefficient_with_scattering_by_density_of_states_microvolt_per_K": {"300 K": [-572, -374, -184, -33], "600 K": [-656, -478, -282, -104], "900 K": [611, -114, -354, -178]}, "conductivity_over_relaxation_time_1e18_per_ohm_m_s": {"300 K": [0.0072, 0.072, 0.69, 5.3], "600 K": [0.0049, 0.048, 0.48, 4.1], "900 K": [0.022, 0.039, 0.36, 3.4]}, "undoped_seebeck_coefficient_microvolt_per_K": {"600 K": 711, "900 K": 529}, "undoped_seebeck_coefficient_with_scattering_by_density_of_states_microvolt_per_K": {"600 K": 870, "900 K": 605}, "undoped_conductivity_over_relaxation_time_1e18_per_ohm_m_s": {"600 K": 0.00063, "900 K": 0.032}, "undoped_carriers_of_each_sign_per_cm3": {"600 K": 1.6e+16, "900 K": 8.5e+17}, "fermi_level_above_the_conduction_band_bottom_eV": {"300 K": [-0.13, -0.07, -0.01, 0.09], "600 K": [-0.33, -0.21, -0.09, 0.04], "900 K": [-0.54, -0.39, -0.21, -0.02]}, "conductivity_mass_in_electron_masses": {"300 K": [3.9, 3.9, 4.1, 5.3], "600 K": [5.8, 5.8, 5.9, 6.8], "900 K": [7.8, 7.8, 7.8, 8.4]}, "seebeck_mass_in_electron_masses": {"300 K": [3.2, 3.2, 3.3, 3.9], "600 K": [4.2, 4.2, 4.2, 4.6], "900 K": [5.1, 5.1, 5.1, 5.4]}, "highest_power_factor_over_relaxation_time_1e10_W_per_m_K2_s": {"300 K": 6.2, "600 K": 16, "900 K": 23}, "doping_at_that_power_factor_per_cm3": {"300 K": 7e+20, "600 K": 1e+21, "900 K": 1e+21}, "seebeck_coefficient_at_that_power_factor_microvolt_per_K": {"300 K": -125, "600 K": -196, "900 K": -262}, "gap_of_these_bands_eV": 1.0}, "structure": {"cell": {"a": 4.14}, "sites": [["U", "1a", 0, 0, 0], ["O", "3d", 0.5, 0, 0]], "relaxed_in": "r²SCAN", "starting_structure": "a measured one from the Crystallography Open Database"}, "ground_state": {"method": "r²SCAN", "program": "dft", "energy_above_hull_meV_per_atom": 19, "magnetic_order": "none"}, "notes_on_the_results": {"notes": ["The undoped crystal's own electrons and holes change the coefficient by 10 μV/K or more up to 10¹⁹ per cm³ at 900 K, and the second set's often at heavier doping and lower temperature too. Those values, of which some even have their sign reversed, hang on the gap, and on giving electrons and holes the same relaxation time. r²SCAN usually makes a gap too narrow. HSE06 gives these bands a gap of 2.39 eV.", "The bands have a gap of 1.00 eV, against a gap of 1.84 eV without spin–orbit coupling. r²SCAN puts empty f bands too low and filled ones too high, so these results would be unreliable if the narrow f bands of U lay near a band edge, which this calculation doesn't tell.", "Within 0.3 eV of their bottom, the conduction bands have minima at R (one valley) and at R (one valley, 0.28 eV higher). Valleys with a barrier of under 15 meV between them count as one.", "The electrons are so heavy that their band is probably the f band of U, so these values are unreliable.", "The undoped values hang on the gap, and the coefficient above all on the assumption that electrons and holes have the same relaxation time. At 600 K they hold only for a perfect crystal, since a real one's defects can outnumber so few carriers. At 600 K the coefficient can be tens of μV/K off, since the sums count no state over 18 kT from the Fermi level. At 300 K the gap is too wide for the sums to give them.", "The highest power factor is sought among the dopings of 10¹⁷ to 10²¹ per cm³ that give the coefficient the carriers' own sign, and leave the Fermi level within 0.5 eV of the gap. At 600 and 900 K it is still rising at one of those limits.", "The remaining notes are on the crystal's structure and ground state.", "The crystal lies 19 meV per atom above another structure of this formula, one from our own calculations in space group I4/mmm."]}, "run_times": {"this_property": ["r²SCAN+SOC single point with band energies, 2 runs (4 atoms, 128 k-points): 13 s (bands at 35 k-points) and 15 s (bands at 53 k-points) on 4 vCPUs (Intel Xeon).", "BoltzTraP2, band interpolation and Boltzmann transport (4 atoms, 7 bands, 48 irreducible k-points): 6 s on 4 vCPUs (AMD EPYC).", "BoltzTraP2, band interpolation and search for valleys (4 atoms, 7 bands, 48 irreducible k-points): 3 s on 4 vCPUs (AMD EPYC).", "Together these used 2.5 vCPU-minutes."]}}